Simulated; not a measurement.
{"formula": "PtAgAuZn", "space_group": "P4mm", "property": "Bader charges", "method": {"name": "r²SCAN, with Bader's analysis of the density", "program": "our DFT code", "known_error": "In our tests on over 100 crystals, our DFT code's and VASP's mean charges of an element differed by 0.01 e in the median, and by about 0.3 e at most, in perchlorates, where our DFT code's match a calculation with all the electrons."}, "notes": ["A Bader charge is not an oxidation state: in a salt it's usually smaller, and in an alloy it also counts how the atoms share the space.", "Our own script averages the atoms' charges, and gives any maximum of the density on a bond between two like atoms of a non-metal or metalloid to those atoms.", "Electrons between the atoms, as in an electride, count as an atom's unless the density has a maximum there.", "The values leave out spin–orbit coupling."], "structure": {"cell": {"a": 2.885, "c": 7.598}, "sites": [["Pt", "1a", 0, 0, 0], ["Ag", "1b", 0.5, 0.5, 0.2671], ["Au", "1a", 0, 0, 0.545], ["Zn", "1b", 0.5, 0.5, 0.789]], "relaxed_in": "r²SCAN", "starting_structure": "a calculated one from the Alexandria database"}, "values": {"mean_charges_e": {"Pt": -0.53, "Ag": 0.22, "Au": -0.35, "Zn": 0.66}, "mean_basin_volumes_Å3": {"Pt": 18.3, "Ag": 15.5, "Au": 19.1, "Zn": 10.4}}, "ground_state": {"method": "r²SCAN", "program": "our DFT code", "energy_above_hull_meV_per_atom": 81, "magnetic_order": "none"}, "run_times": {"this_property": ["Our DFT code, r²SCAN single point with Bader charges (4 atoms, 3,072 k-points): 46 s on 4 vCPUs (Intel Xeon)."]}}